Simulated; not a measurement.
{"formula": "LaSc2", "space_group": "P-3m1", "property": "optical response and colour of a metal", "method": {"name": "r²SCAN", "program": "dft", "known_error": "In our tests on 21 metals, its reflectance near 633 nm missed the measured one by 4 percentage points in the median, but by 19 to 28 in copper, TiN and AuAl₂, and in an earlier test by 38 in VN."}, "notes": ["The spectrum is that of independent particles, without local fields or spin–orbit coupling. The free electrons' damping isn't calculated, but taken as 0.1 eV. The transitions between bands are smeared by 0.1 eV, and their lifetimes, which would smooth peaks and dips, are left out.", "A reflectance is a flat surface's at normal incidence, and the colour is that of its mirror reflection in daylight. They and ε are means over polarisations. The film is free-standing and has that mean ε, and the sunlight is AM1.5G. The sphere is far smaller than the wavelength, and a value for a range is a mean over photon energy.", "These are the figures of the magnetic order that is given, and can change much with that order. The plasma energy and colour can be far off if the moments are false. r²SCAN misplaces the f levels of La, so the transitions from or to them are unreliable.", "The lowest plasmon is taken as the first energy at which ε₁ rises through zero with an ε₂ under 2, or under 5 if that zero is sharp. The strongest peak of energy loss can lie far higher. Over 8 eV ε₁ often grazes zero, so the plasmon can be many eV wide, and another zero could have counted. Its energy hasn't been tested against measurement.", "The remaining notes are on the crystal's structure and ground state.", "r²SCAN can give a metal moments that are too large, or that the real one lacks, and can choose the wrong order."], "values": {"unscreened_plasma_energy_of_free_electrons_eV": 2.67, "least_unscreened_plasma_energy_over_polarisations_eV": 1.95, "polarisation_of_plasmon_and_onset": "across c", "lowest_plasmon_eV": 11.63, "interband_onset_eV": null, "reflectance_percent": {"450 nm": 66, "550 nm": 65, "633 nm": 66, "650 nm": 66}, "permittivity_at_633_nm": {"ε1": -11, "ε2": 22}, "interband_ε2": {"0.5 eV": 93, "0.75 eV": 62, "1 eV": 45, "1.25 eV": 38, "1.5 eV": 35, "2 eV": 21, "3 eV": 8.2, "5 eV": 3.5}, "plasmonic_quality_−ε1/ε2_at_633_nm": 0.5, "colour_CIELAB": {"L*": 85, "a*": 1, "b*": 1, "C*": 1}, "sunlight_absorbed_by_an_opaque_piece_percent": 34, "daylight_through_a_10_nm_film_percent": 23, "width_of_hyperbolic_range_eV": 0.0, "absorption_of_a_small_sphere_in_water_um2_per_um3": {"400 to 700 nm": 17, "700 to 1350 nm": 4.0}, "mean_interband_ε2_from_800_to_2500_nm": 51}, "structure": {"cell": {"a": 3.419, "c": 16.974}, "sites": [["La", "2d", "1/3", "2/3", 0.104], ["Sc", "2d", "1/3", "2/3", 0.4218], ["Sc", "2d", "1/3", "2/3", 0.7296]], "relaxed_in": "r²SCAN", "starting_structure": "a calculated one from the Alexandria database"}, "ground_state": {"method": "r²SCAN", "program": "dft", "energy_above_hull_meV_per_atom": 77, "magnetic_order": "ferromagnetic"}, "notes_on_the_results": {"notes": ["The free electrons' plasma energy is 2.67 eV (3.0 across c and 1.9 along c). The plasmon is given for light polarised across c, where the crystal conducts best. That polarisation's ε₁ first rises through zero at 0.30 eV, but with an ε₂ of 115 that is too damped to count as a plasmon. The lowest zero that is sharp, or has little loss, is the plasmon at 11.63 eV.", "Up to 8 eV, the mean ε₂ of the transitions between bands has a local peak of 4.5 at 6.0 eV. For light polarised across c, the ε₂ of the transitions between bands is already over 1 at 0.3 eV, the lowest energy that is looked at, so no onset is given. A clear window, in which it stays under 1 just above the plasmon, is looked for only where the plasmon lies under 5 eV.", "At 633 nm, depending on the polarisation, it reflects 69% across c and 61% along c, a contrast of 9 points by the unrounded values.", "The absorption of a small sphere of it in water has no strong, clear peak between 0.5 and 5 eV, but rises to 139 μm² per μm³ by 5 eV. The sphere's plasmon needs ε₁ near −3.5 and a small ε₂.", "From 0.96 eV to 1.17 eV, ε₁ is negative for one polarisation and positive for another, and that is the widest of several such stretches. But to count as hyperbolic it has to be larger in size than ε₂ in both, and no such range is 0.05 eV wide. Within that stretch it comes nearest at 1.08 eV, where ε is −8.7 + 48i across c and 3.1 + 35i along c."]}, "run_times": {"this_property": ["r²SCAN single point with independent-particle optics (6 atoms, 900 k-points, 127 bands, k·p interpolation between the k-points, spin-polarised): 64 s on 16 vCPUs (Intel Xeon)."]}}